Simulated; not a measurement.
{"material": "amorphous SiO₂/largely crystalline HfO₂ with an oxide layer of V", "family": "dipole layers between amorphous silica and largely crystalline hafnia", "design": {"dopant": "V", "codopant": null, "share": 50}, "added_cations_1e14_per_cm2": {"V": 7.26}, "method": "Learned potentials made this structure. NEP89 quenched the two films, and PET-MAD relaxed them, and then, with every mass set to 25 u, melted the middle of the stack at 5000 K, held it at 3200 K for 4.5 ps, cooled it to 1400 K in 9 ps and then to 100 K, and relaxed it. r²SCAN at 500 eV (PAW, Γ point, dipole correction) then relaxed it for up to 12 steps, towards 0.12 eV/Å. Atoms tagged 0 stayed where the potentials put them, and those tagged 2 moved as one body. The undoped stacks' and crystalline oxides' values were calculated beforehand in the DFT code, with the same PAW files. A threshold shift is the vacuum step of a blank, which is the same stack with a layer of HfO₂, less this stack's.", "check_against_measurements": "This method missed its check: for six elements, differences between mean shifts were 0.32 V off, where 0.25 was allowed and predicting no change gives 0.44. That supports a large change's direction, and not its size. The other quantities are unchecked. No measured shift was compared for V.", "limits": "There is no silicon channel, gate metal or fixed charge, and the layer was put at the interface by hand. The potentials have no explicit long-range electrostatics. PET-MAD's energies favour large dipoles more than r²SCAN's do, so it probably exaggerates differences between layers. The slab's free faces can set its gap. The melt's height is fixed by an assumed volume for each oxide, which the added thickness mostly repeats.", "note": "This is one small glass. Its step scatters from glass to glass by 0.6 to 1.2 V, depending on the layer, so only the mean of many is a prediction. A state's shares are as the DFT code divides it among the atoms, and another division would give other shares.", "zero_of_the_shifts": "The blank only adds HfO₂ to HfO₂, which should shift nothing, yet its vacuum step lies 0.26 ± 0.05 V from that of the stack with no layer, for an unknown cause. So the zero of these shifts is unsure by about that much, and those from the blank were mostly more negative than the measured ones.", "threshold_shift_of_all_cells_V": {"mean": -0.254, "standard_error": 0.067, "cells": 125, "mean_from_the_stack_with_no_layer": 0.003}, "r2SCAN": {"vacuum_step_hafnia_less_silica_eV": -1.227, "slab_gap_eV": 1.791, "highest_filled_state_shares": {"O": 0.95, "Si": 0.0, "Hf": 0.05, "V": 0.0}, "lowest_empty_state_shares": {"O": 0.28, "Si": 0.01, "Hf": 0.0, "V": 0.7}, "threshold_shift_V": -0.668, "largest_force_left_eV_per_angstrom": 0.242, "dopants": {"V": {"effective_coordination_number": 3.9, "oxygen_bond_angstrom": 1.738, "share_of_its_oxygens_on_Si": 0.38, "share_of_its_oxygens_on_Hf": 0.47}}, "Si_O_Si_bridges": 40, "oxygens_on_one_Si": 16, "O_O_bonds": 0}, "structure_from_the_learned_potentials": {"cell_angstrom": [10.5, 10.5, 30.0], "elements": "O O O O Si Si O Si Si Si Si O O Si O O O O Si O O O Si O O O Si Si O Si Si Si Si O O O O Si O O O Si O Si O O O O Si O O O O O O Si Si O Si O O O O O Si O O O O Si O O Hf O O O O O O O O O O O O O O Hf O Hf O Hf O O Hf O O O O O Hf Hf O Hf O O O O O Hf O Hf Hf Hf O Hf O Hf O Hf O O O O O O Hf Hf Hf O Hf O O O Hf Hf Hf O O O O Hf Hf O O O O O O O O O O O V V O O V O V V V V V O O O O O O O", "tags": "1110011010111111010010010010010001010111011110111000001101001110101001011121111211222112221122121211212122222221122212121212111222121121211211121111111111111111111111111111", "positions_angstrom": [[1.435, 3.038, 10.706], [7.755, 9.021, 14.777], [9.633, 5.335, 13.109], [1.158, 9.436, 7.304], [10.282, 9.322, 8.11], [5.777, 7.468, 12.444], [10.497, 4.607, 15.452], [3.871, 9.848, 6.618], [0.8, 2.402, 12.094], [7.702, 5.45, 6.569], [4.345, 0.048, 9.372], [6.071, 6.468, 11.192], [10.268, 9.495, 9.696], [9.152, 5.137, 14.669], [1.137, 7.049, 13.295], [8.727, 0.629, 16.104], [6.388, 6.367, 6.37], [1.724, 5.651, 17.46], [8.786, 3.986, 8.963], [4.925, 8.612, 6.448], [10.262, 4.52, 9.271], [4.45, 1.598, 8.94], [5.206, 7.167, 7.131], [8.068, 8.98, 10.824], [5.641, 7.363, 8.696], [8.546, 9.056, 5.53], [0.174, 6.252, 12.241], [4.771, 2.083, 7.426], [7.656, 3.997, 5.835], [1.227, 4.5, 9.945], [1.164, 9.407, 5.692], [3.706, 4.853, 8.026], [9.131, 0.048, 5.933], [4.768, 4.985, 9.284], [3.899, 6.18, 7.091], [8.044, 3.384, 10.281], [9.299, 10.493, 7.563], [8.103, 2.356, 11.553], [1.592, 8.314, 10.519], [8.492, 2.569, 18.054], [9.624, 7.906, 7.649], [1.098, 10.019, 13.138], [9.791, 7.23, 11.314], [7.335, 7.456, 15.002], [5.863, 10.043, 9.658], [0.422, 7.996, 5.284], [3.482, 10.238, 10.693], [3.81, 7.28, 10.386], [5.115, 6.449, 9.902], [3.931, 3.467, 7.194], [6.352, 2.299, 7.294], [4.395, 0.877, 6.383], [0.125, 0.099, 5.226], [2.744, 9.601, 5.433], [8.652, 6.549, 15.294], [2.834, 5.161, 16.419], [9.46, 7.758, 6.014], [6.794, 6.968, 13.554], [7.792, 2.586, 6.64], [8.871, 6.288, 5.794], [3.331, 0.886, 19.114], [7.374, 0.913, 11.294], [8.031, 4.021, 14.982], [8.246, 1.367, 5.651], [6.797, 9.929, 10.985], [8.867, 2.793, 7.852], [1.443, 0.979, 12.52], [2.251, 5.004, 8.725], [7.91, 5.144, 8.175], [9.656, 8.818, 11.04], [3.472, 9.816, 8.206], [10.252, 9.556, 12.358], [9.619, 0.662, 20.682], [3.54, 7.192, 19.049], [1.467, 9.526, 24.771], [3.169, 6.006, 21.164], [6.463, 1.084, 14.685], [2.467, 9.108, 12.839], [8.386, 6.01, 21.186], [6.71, 6.028, 24.773], [5.99, 7.672, 18.831], [1.005, 7.833, 19.268], [1.782, 7.776, 22.954], [9.525, 9.531, 24.721], [9.522, 6.035, 24.728], [5.757, 6.035, 20.831], [3.163, 9.135, 17.567], [5.562, 0.778, 24.342], [4.312, 4.286, 22.761], [8.154, 6.032, 23.252], [0.952, 10.255, 17.393], [4.576, 7.743, 20.65], [4.312, 0.779, 22.756], [7.038, 4.28, 22.958], [4.674, 4.244, 20.685], [7.037, 0.78, 22.958], [0.798, 3.839, 20.147], [4.268, 6.038, 24.719], [8.984, 2.672, 21.011], [8.313, 9.579, 21.094], [5.566, 4.28, 24.345], [1.876, 9.712, 19.35], [7.036, 7.78, 22.96], [10.109, 1.353, 17.499], [1.785, 0.778, 22.954], [9.564, 0.78, 22.767], [9.524, 2.53, 24.722], [6.711, 9.53, 24.774], [1.783, 4.282, 22.948], [2.9, 9.528, 23.238], [4.269, 9.531, 24.711], [4.707, 0.908, 20.629], [9.9, 7.814, 20.638], [0.32, 0.778, 24.349], [9.563, 4.282, 22.769], [5.562, 7.779, 24.346], [0.407, 9.583, 20.898], [0.32, 4.279, 24.349], [9.026, 4.787, 19.211], [0.317, 7.777, 24.352], [8.465, 7.762, 19.185], [1.466, 6.025, 24.772], [3.148, 9.398, 20.965], [1.467, 2.532, 24.765], [0.94, 2.798, 17.641], [0.731, 1.096, 19.531], [2.181, 2.58, 19.192], [2.903, 6.03, 23.24], [8.152, 9.53, 23.25], [4.269, 2.531, 24.71], [7.207, 9.523, 19.16], [6.711, 2.53, 24.769], [3.166, 8.271, 15.31], [3.032, 0.68, 15.819], [8.154, 2.53, 23.248], [7.304, 6.036, 19.502], [2.901, 2.531, 23.236], [3.343, 4.246, 19.141], [5.675, 9.539, 20.545], [9.565, 7.777, 22.768], [2.648, 3.607, 15.911], [1.915, 5.956, 19.469], [4.596, 7.638, 17.285], [4.312, 7.778, 22.758], [1.194, 5.496, 11.225], [4.256, 5.752, 16.841], [5.874, 9.065, 12.069], [9.69, 2.211, 11.923], [7.241, 2.936, 12.782], [1.194, 3.345, 13.395], [6.566, 9.832, 17.134], [6.351, 1.079, 19.115], [0.332, 6.026, 20.864], [6.183, 7.378, 16.08], [2.769, 7.276, 14.004], [9.75, 4.368, 20.669], [6.26, 2.627, 16.76], [8.935, 0.12, 18.834], [6.831, 2.626, 18.285], [6.336, 4.24, 19.03], [1.068, 3.268, 15.163], [7.297, 10.438, 15.705], [2.976, 8.616, 11.17], [6.694, 2.915, 14.478], [2.197, 9.894, 16.156], [4.195, 7.232, 12.94], [2.711, 5.822, 14.853], [0.293, 1.849, 15.417], [5.325, 3.67, 14.403], [5.664, 2.586, 21.029], [1.02, 9.791, 14.73], [3.124, 2.512, 21.123]]}, "structure_after_r2SCAN": {"cell_angstrom": [10.5, 10.5, 30.0], "elements": "O O O O Si Si O Si Si Si Si O O Si O O O O Si O O O Si O O O Si Si O Si Si Si Si O O O O Si O O O Si O Si O O O O Si O O O O O O Si Si O Si O O O O O Si O O O O Si O O Hf O O O O O O O O O O O O O O Hf O Hf O Hf O O Hf O O O O O Hf Hf O Hf O O O O O Hf O Hf Hf Hf O Hf O Hf O Hf O O O O O O Hf Hf Hf O Hf O O O Hf Hf Hf O O O O Hf Hf O O O O O O O O O O O V V O O V O V V V V V O O O O O O O", "tags": "1110011010111111010010010010010001010111011110111000001101001110101001011121111211222112221122121211212122222221122212121212111222121121211211121111111111111111111111111111", "positions_angstrom": [[1.438, 3.152, 10.767], [7.537, 9.269, 14.686], [9.642, 5.434, 12.985], [1.158, 9.436, 7.304], [10.282, 9.322, 8.11], [5.713, 7.602, 12.45], [10.514, 4.908, 15.356], [3.871, 9.848, 6.618], [0.808, 2.596, 12.187], [7.702, 5.45, 6.569], [4.343, 0.054, 9.369], [6.015, 6.555, 11.24], [10.318, 9.556, 9.68], [9.163, 5.391, 14.546], [1.076, 7.242, 13.239], [8.489, 0.943, 16.014], [6.388, 6.367, 6.37], [1.691, 6.157, 17.282], [8.786, 3.986, 8.963], [4.925, 8.612, 6.448], [10.255, 4.537, 9.277], [4.45, 1.598, 8.94], [5.206, 7.167, 7.131], [8.072, 9.082, 10.741], [5.641, 7.363, 8.696], [8.546, 9.056, 5.53], [0.184, 6.386, 12.168], [4.771, 2.083, 7.426], [7.656, 3.997, 5.835], [1.223, 4.563, 9.947], [1.164, 9.407, 5.692], [3.706, 4.853, 8.026], [9.131, 0.048, 5.933], [4.76, 5.006, 9.3], [3.899, 6.18, 7.091], [8.036, 3.412, 10.276], [9.299, 10.493, 7.563], [8.117, 2.457, 11.598], [1.578, 8.345, 10.606], [8.467, 3.094, 17.83], [9.624, 7.906, 7.649], [1.032, 10.185, 13.103], [9.76, 7.337, 11.262], [7.333, 7.674, 15.034], [5.877, 10.104, 9.656], [0.422, 7.996, 5.284], [3.488, 10.258, 10.692], [3.779, 7.347, 10.281], [5.094, 6.479, 9.91], [3.931, 3.467, 7.194], [6.352, 2.299, 7.294], [4.395, 0.877, 6.383], [0.125, 0.099, 5.226], [2.744, 9.601, 5.433], [8.755, 6.881, 15.047], [2.87, 5.583, 16.355], [9.46, 7.758, 6.014], [6.511, 7.107, 13.732], [7.792, 2.586, 6.64], [8.871, 6.288, 5.794], [3.258, 1.482, 18.889], [7.418, 0.995, 11.344], [7.985, 4.358, 14.882], [8.246, 1.367, 5.651], [6.82, 10.034, 10.974], [8.867, 2.793, 7.852], [1.407, 1.145, 12.551], [2.251, 5.004, 8.725], [7.91, 5.144, 8.175], [9.648, 8.922, 11.006], [3.472, 9.816, 8.206], [10.206, 9.698, 12.313], [9.557, 1.267, 20.457], [3.523, 7.74, 18.812], [1.419, 10.135, 24.541], [3.122, 6.605, 20.933], [6.242, 1.37, 14.579], [2.412, 9.31, 12.823], [8.328, 6.581, 20.928], [6.661, 6.636, 24.544], [5.924, 8.284, 18.782], [0.976, 8.409, 19.085], [1.733, 8.384, 22.724], [9.476, 10.139, 24.492], [9.473, 6.644, 24.499], [5.711, 6.57, 20.594], [3.185, 9.716, 17.415], [5.514, 1.387, 24.113], [4.264, 4.894, 22.531], [8.106, 6.64, 23.022], [0.899, 10.716, 17.236], [4.528, 8.317, 20.44], [4.263, 1.387, 22.526], [6.989, 4.889, 22.728], [4.624, 4.811, 20.465], [6.988, 1.388, 22.728], [0.756, 4.483, 19.813], [4.219, 6.647, 24.489], [8.955, 3.3, 20.757], [8.258, 10.17, 20.878], [5.518, 4.888, 24.116], [1.817, 10.309, 19.161], [6.988, 8.388, 22.731], [9.993, 1.748, 17.242], [1.737, 1.387, 22.724], [9.516, 1.388, 22.538], [9.475, 3.138, 24.493], [6.662, 10.138, 24.544], [1.734, 4.89, 22.719], [2.851, 10.136, 23.008], [4.22, 10.139, 24.481], [4.633, 1.5, 20.414], [9.841, 8.406, 20.411], [0.271, 1.386, 24.119], [9.515, 4.89, 22.539], [5.513, 8.388, 24.117], [0.345, 10.19, 20.667], [0.272, 4.887, 24.12], [8.963, 5.382, 18.945], [0.269, 8.385, 24.122], [8.412, 8.343, 18.962], [1.418, 6.633, 24.542], [3.109, 9.994, 20.747], [1.418, 3.14, 24.535], [0.884, 3.216, 17.277], [0.651, 1.721, 19.304], [2.121, 3.174, 18.933], [2.854, 6.638, 23.011], [8.104, 10.138, 23.02], [4.221, 3.139, 24.48], [7.119, 10.074, 18.988], [6.662, 3.138, 24.54], [3.213, 8.611, 15.247], [2.851, 1.09, 15.484], [8.106, 3.138, 23.019], [7.235, 6.611, 19.231], [2.853, 3.14, 23.006], [3.314, 4.814, 18.899], [5.622, 10.17, 20.384], [9.516, 8.385, 22.538], [2.721, 4.013, 15.944], [1.855, 6.529, 19.274], [4.629, 8.175, 17.13], [4.263, 8.386, 22.528], [1.208, 5.635, 11.167], [4.264, 6.288, 16.689], [5.921, 9.178, 12.078], [9.692, 2.408, 12.019], [7.223, 3.07, 12.783], [1.274, 3.538, 13.457], [6.249, 10.164, 16.96], [6.311, 1.662, 18.844], [0.268, 6.611, 20.662], [6.499, 7.524, 16.381], [2.696, 7.603, 13.937], [9.687, 4.991, 20.409], [6.246, 3.122, 16.466], [8.859, 0.647, 18.637], [6.806, 3.175, 18.021], [6.31, 4.759, 18.763], [1.064, 3.536, 15.267], [7.078, 10.735, 15.546], [2.992, 8.641, 11.194], [6.594, 3.259, 14.444], [2.154, 10.274, 16.012], [4.057, 7.496, 12.769], [2.725, 6.157, 14.757], [0.088, 2.162, 15.259], [5.292, 4.084, 14.181], [5.616, 3.157, 20.804], [0.913, 9.913, 14.691], [3.055, 3.115, 20.871]]}, "run_times": ["melt and quench of 2 cells with the learned potential PET-MAD, 64 runs (172 atoms): 2,081 to 5,936 s each on 4 vCPUs (AMD EPYC, Intel Xeon).", "r²SCAN relaxation, 128 runs (172 atoms): 104 to 733 s each on 16 vCPUs (AMD EPYC, Intel Xeon).", "HSE06 single point, 4 runs (172 atoms): 557 to 805 s each on 16 vCPUs (AMD EPYC)."]}